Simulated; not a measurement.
{"formula": "NiBrCl2", "space_group": "P-1", "property": "magnetic ground state among collinear orders", "method": {"name": "r²SCAN+U+rVV10 (U = 2.4 eV on Ni)", "program": "dft", "known_error": "On oxides and halides with a U in our tests, it told rightly whether a magnet has a net moment or is an antiferromagnet in 158 of 184, missed measured ordered moments by 0.3 μB on average, and gave an order to 10 of 11 that really have none. Its competing phases and elements may have used any of our builds. Put on one zero, their energies agreed within 0.13 meV per atom in nine of ten, but about one magnetic run in fifty ended in another state."}, "notes": ["The moments are spins alone, and a site's is that within a sphere whose radius is about 0.4 of its atom's shortest bond.", "A label such as Cl2 counts that element's sites, in the structure's order.", "In our tests on five chlorides and bromides, the gap in r²SCAN with a U was up to 1.5 eV too narrow."], "caution": "Some of these results are doubtful; see the notes after them.", "structure": {"cell": {"a": 3.552, "b": 5.912, "c": 9.354, "alpha": 82.77, "beta": 84.38, "gamma": 89.95}, "sites": [["Ni", "2i", 0.2503, 0.2501, 0.0003], ["Br", "2i", 0.3965, 0.6808, 0.5129], ["Cl", "2i", 0.2124, 0.5569, 0.1429], ["Cl", "2i", 0.286, 0.9447, 0.8559]], "relaxed_in": "r²SCAN+U+rVV10 (U = 2.4 eV on Ni)", "starting_structure": "a calculated one from the Alexandria database"}, "values": {"magnetic_order": "ferromagnetic", "kind_of_order_is_decided_in_this_method": false, "net_moment_μB_per_formula_unit": 2.0, "magnetisation_T": 0.24, "site_moments_μB": {"Ni": 1.67, "Cl2": 0.13, "Cl1": 0.14}, "list_of_orders": [{"order": "spins opposed in none of the Ni–Ni pairs at 3.45 Å and all at 9.35 Å", "energy_meV_per_magnetic_atom": 0.0}, {"order": "spins opposed in none of the Ni–Ni pairs at 3.45 Å and half at 9.35 Å", "energy_meV_per_magnetic_atom": 0.0}, {"order": "parallel spins", "energy_meV_per_magnetic_atom": 0}, {"order": "spins opposed in half of the Ni–Ni pairs at 3.45 Å and all at 9.35 Å", "energy_meV_per_magnetic_atom": 4.3}, {"order": "spins opposed in all of the Ni–Ni pairs at 3.45 Å and all at 9.35 Å", "energy_meV_per_magnetic_atom": 14.3}]}, "ground_state": {"method": "r²SCAN+U+rVV10", "program": "dft", "energy_above_hull_meV_per_atom": 52}, "notes_on_the_results": {"notes": ["By their coarse meshes of k-points, the list's energies can be several meV off.", "The crystal's relaxation began in space group P1 with 8 atoms in the primitive cell, and ended within 0.03 Å of the higher symmetry of space group P-1.", "The magnetic order is undecided, since the lowest states are too close to rank with confidence. One of them has opposed spins and no net moment, and the values are for another.", "This is the lowest state found from 24 collinear starts. The list's distances and energies, per Ni, are from rougher runs with fewer k-points, on the structure relaxed from parallel spins. With the two compared states relaxed and with the full k-points, the best other state lies within 0.1 meV per Ni of it. The list leaves out further states, from +4.4 up."]}}